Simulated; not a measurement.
{"formula": "BaAuGa", "space_group": "P6_3/mmc", "property": "relaxed structure and formation energy", "method": {"name": "r²SCAN", "program": "our DFT code", "known_error": "On alloys and other crystals with few anions or none in our tests, it missed measured formation enthalpies by 0.05 eV per atom and volumes by 1.5% on average. Its competing phases and elements may have used any of our builds. Put on one zero, their energies agreed within 0.13 meV per atom in nine of ten, but about one magnetic run in fifty ended in another state."}, "notes": ["A learned potential took the relaxation's first steps, and DFT finished it. No distortion of lower symmetry was looked for, except any that an order of spins or orbitals brings, so the crystal may be unstable against one.", "The values with spin–orbit coupling rest on a further run, with no atom moved and the spins started along c. All the others leave it out. In our tests on six compounds, our DFT code and VASP differed by 0.01 eV per atom on average in the coupling's effect on the formation energy.", "The hull is built from a list of measured and predicted phases of these elements, in the same method. Most of those were relaxed by a learned potential and then loosely by DFT, which in a few left the potential's cell as it was.", "In our tests the cohesive energies of 22 transition metals missed by 0.4 eV per atom on average, and a compound carries its elements' errors in proportion.", "The states at the Fermi level are averaged over about 0.1 eV.", "The formation energy is relative to bcc Ba, fcc Au and α-Ga."], "caution": "Some of these results are doubtful; see the notes after them.", "values": {"formation_energy_eV_per_atom": -0.664, "energy_above_hull_meV_per_atom": 74, "cohesive_energy_eV_per_atom": 3.43, "band_gap_eV": 0.0, "states_at_fermi_level_per_eV_per_atom": 0.5, "unenhanced_sommerfeld_coefficient_mJ_per_K2_per_mol_of_atoms": 1.18, "density_g_per_cm3": 7.84, "volume_Å3_per_atom": 28.53, "magnetic_order": "antiferromagnetic", "kind_of_order_is_decided_in_this_method": true, "net_moment_μB_per_formula_unit": 0.0, "formation_energy_with_spin_orbit_eV_per_atom": -0.677, "band_gap_with_spin_orbit_eV": 0.0, "states_at_fermi_level_with_spin_orbit_per_eV_per_atom": 0.53, "dimensions_of_bonding": 3, "is_polar": false, "nearest_neighbours_Å": {"Au–Ga": 2.63, "Ba–Au": 3.55}, "neighbours": {"Ba": "6 Au at 3.55 Å and 6 Ga at 3.55 Å", "Au": "3 Ga at 2.63 Å and 6 Ba at 3.55 Å", "Ga": "3 Au at 2.63 Å and 6 Ba at 3.55 Å"}, "lowest_mixture_of_other_formulas": [{"formula": "BaAu2", "space_group": "P6/mmm", "share_of_atoms": 0.5, "formation_energy_eV_per_atom": -0.816, "structure_is_from": "the Materials Project"}, {"formula": "BaGa2", "space_group": "P6/mmm", "share_of_atoms": 0.5, "formation_energy_eV_per_atom": -0.577, "structure_is_from": "the Materials Project"}], "energy_above_that_mixture_meV_per_atom": 33}, "structure": {"cell": {"a": 4.55, "c": 9.546}, "sites": [["Ba", "2a", 0, 0, 0], ["Au", "2c", "1/3", "2/3", 0.25], ["Ga", "2d", "1/3", "2/3", 0.75]], "relaxed_in": "r²SCAN", "before_relaxation": {"source": "a calculated one from the Alexandria database", "space_group": "P6_3/mmc", "cell": {"a": 4.631, "c": 9.45}, "sites": [["Ba", "2a", 0, 0, 0], ["Au", "2c", "1/3", "2/3", 0.25], ["Ga", "2d", "1/3", "2/3", 0.75]]}}, "notes_on_the_results": {"notes": ["The crystal lies 74 meV per atom above another structure of this formula, one from OQMD in space group P2_13. That structure has a formation energy of −0.738 eV per atom and 28.1 Å³ per atom, and is listed with 12 atoms in its primitive cell. On its own mesh of k-points, that structure's gap is zero in r²SCAN.", "Only some starts reach its moments, and DFT often gives such a metal moments that the real one lacks, so this one's may not be real.", "In its magnetic order, a distortion strains the crystal by up to 0.7%, which is averaged out in the structure that is given."]}, "run_times": {"relaxation_and_ground_state": ["The learned potential PET-MAD, first guess at the structure, which DFT may not use (6 atoms): 8 s on 4 vCPUs (Intel Xeon).", "Our DFT code, r²SCAN single point, 9 runs: from 9 s (6 atoms, 256 k-points, light settings) to 46 s (6 atoms, 605 k-points, spin-polarised) on 4 vCPUs, summing to 3.3 min.", "Our DFT code, r²SCAN single point, 4 runs (12 atoms, spin-polarised): from 15 s (128 k-points, light settings) to 34 s (360 k-points) on 16 vCPUs (Intel Xeon), summing to 94 s.", "Our DFT code, r²SCAN relaxation, 5 runs: from 8 s (6 atoms, 605 k-points, 5 steps) to 48 s (12 atoms, 360 k-points, spin-polarised, 4 steps) on 16 vCPUs (Intel Xeon), summing to 2.5 min.", "Our DFT code, r²SCAN single point with band energies (12 atoms, 360 k-points, bands at 137 k-points, spin-polarised): 45 s on 16 vCPUs (Intel Xeon).", "Our DFT code, r²SCAN single point with density of states (12 atoms, 72 k-points, 576-point k-mesh for the density of states, spin-polarised): 35 s on 16 vCPUs (Intel Xeon).", "Our DFT code, r²SCAN+SOC single point with density of states (12 atoms, 72 k-points, 576-point k-mesh for the density of states): 2.1 min on 16 vCPUs (Intel Xeon).", "Together these used 2.2 vCPU-hours."]}}